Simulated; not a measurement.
{"material": "amorphous SiO₂/largely crystalline HfO₂ with an oxide layer of 50% Tb and 50% Tm", "family": "dipole layers between amorphous silica and largely crystalline hafnia", "design": {"dopant": "Tb", "codopant": "Tm", "share": 50}, "added_cations_1e14_per_cm2": {"Tb": 3.63, "Tm": 3.63}, "method": "Learned potentials made this structure. NEP89 quenched the two films, and PET-MAD relaxed them, and then, with every mass set to 25 u, melted the middle of the stack at 5000 K, held it at 3200 K for 4.5 ps, cooled it to 1400 K in 9 ps and then to 100 K, and relaxed it. r²SCAN in our DFT code at 500 eV (PAW, Γ point, dipole correction) then relaxed it for up to 12 steps, towards 0.12 eV/Å. Atoms tagged 0 stayed where the potentials put them, and those tagged 2 moved as one body. The undoped stacks' and crystalline oxides' values were calculated beforehand in our DFT code, with the same PAW files. A threshold shift is the vacuum step of a blank, which is the same stack with a layer of HfO₂, less this stack's. The learned potential is poor for open 4f shells, so it melted Y in place of Tb, and only the DFT relaxation tells the two apart. There Tb is trivalent, with its 4f electrons held in the core, so their levels are left out of the gap. The learned potential is poor for open 4f shells, so it melted Lu in place of Tm, and only the DFT relaxation tells the two apart. There Tm is trivalent, with its 4f electrons held in the core, so their levels are left out of the gap.", "check_against_measurements": "This method missed its check: for six elements, differences between mean shifts were 0.32 V off, where 0.25 was allowed and predicting no change gives 0.44. That supports a large change's direction, and not its size. The other quantities are unchecked. No measured shift was compared for Tb. No measured shift was compared for Tm.", "limits": "There is no silicon channel, gate metal or fixed charge, and the layer was put at the interface by hand. The potentials have no explicit long-range electrostatics. PET-MAD's energies favour large dipoles more than r²SCAN's do, so it probably exaggerates differences between layers. The slab's free faces can set its gap. The melt's height is fixed by an assumed volume for each oxide, which the added thickness mostly repeats.", "note": "This is one small glass. Its step scatters from glass to glass by 0.6 to 1.2 V, depending on the layer, so only the mean of many is a prediction. A state's shares are as our DFT code divides it among the atoms, and another division would give other shares.", "caution": "Some of these results are doubtful; see the notes after them.", "zero_of_the_shifts": "The blank only adds HfO₂ to HfO₂, which should shift nothing, yet its vacuum step lies 0.26 ± 0.05 V from that of the stack with no layer, for an unknown cause. So the zero of these shifts is unsure by about that much, and those from the blank were mostly more negative than the measured ones.", "threshold_shift_of_all_cells_V": {"mean": -0.295, "standard_error": 0.077, "cells": 128, "mean_from_the_stack_with_no_layer": -0.03}, "r2SCAN": {"vacuum_step_hafnia_less_silica_eV": -0.5, "slab_gap_eV": 3.787, "highest_filled_state_shares": {"O": 0.95, "Si": 0.0, "Hf": 0.05, "Tb": 0.0, "Tm": 0.0}, "lowest_empty_state_shares": {"O": 0.58, "Si": 0.04, "Hf": 0.07, "Tb": 0.25, "Tm": 0.06}, "threshold_shift_V": -1.16, "largest_force_left_eV_per_angstrom": 0.071, "dopants": {"Tb": {"effective_coordination_number": 5.02, "oxygen_bond_angstrom": 2.289, "share_of_its_oxygens_on_Si": 0.36, "share_of_its_oxygens_on_Hf": 0.73}, "Tm": {"effective_coordination_number": 4.84, "oxygen_bond_angstrom": 2.167, "share_of_its_oxygens_on_Si": 0.5, "share_of_its_oxygens_on_Hf": 0.5}}, "Si_O_Si_bridges": 40, "oxygens_on_one_Si": 16, "O_O_bonds": 0}, "structure_from_the_learned_potentials": {"cell_angstrom": [10.5, 10.5, 29.0], "elements": "O O O O O O Si O O O O Si O Si O O O O O O Si Si O O O Si O O Si Si O O Si O O O Si Si O O O Si O Si O Si O O O O O Si Si Si O O Si Si O Si O Si O Si O O O Si O O O Si O Hf Hf O O Hf O Hf Hf O O Hf O O Hf O O O O O Hf Hf Hf O O O O O O Hf O Hf O O O Hf O Hf O Hf Hf Hf O O Hf O O O O O O Hf O O O O O O O O Hf O O O Hf Hf O O Hf Hf O O Tb Tm O O O O O O O O Tm O Tb Tb Tb O Tm Tm O O", "tags": "01110010100100101010101110010100001011001011010001100111001001001101110112221122112222222111111122212222122211122111112121111222112112212122211111111111111111111111", "positions_angstrom": [[5.513, 0.102, 5.558], [9.507, 0.771, 9.874], [9.714, 7.232, 14.323], [6.587, 6.889, 10.018], [1.048, 9.253, 6.321], [4.401, 6.578, 8.446], [4.351, 3.269, 9.616], [0.268, 1.223, 5.516], [3.997, 3.228, 13.269], [9.171, 1.807, 7.503], [7.974, 6.078, 5.388], [5.138, 3.226, 19.099], [6.774, 4.021, 6.367], [9.333, 6.546, 8.13], [9.812, 10.373, 12.325], [2.059, 8.61, 8.635], [8.189, 6.637, 12.114], [5.366, 3.629, 8.448], [9.196, 6.615, 9.737], [2.837, 3.448, 9.008], [5.252, 7.592, 9.393], [8.251, 4.642, 6.167], [4.446, 4.383, 10.811], [8.112, 8.923, 10.799], [4.513, 1.908, 10.486], [6.03, 10.327, 8.572], [4.247, 4.987, 6.404], [6.414, 0.334, 10.048], [10.263, 1.562, 8.655], [1.512, 8.823, 10.172], [8.074, 7.434, 7.575], [4.642, 2.486, 6.149], [9.298, 1.867, 5.883], [9.106, 3.44, 5.445], [10.437, 8.956, 10.019], [2.879, 0.58, 6.057], [5.73, 1.132, 11.314], [10.459, 4.197, 13.717], [4.71, 0.629, 8.031], [7.489, 8.835, 5.462], [7.671, 5.222, 17.723], [4.408, 0.924, 6.441], [1.697, 7.56, 11.324], [3.433, 3.967, 11.992], [7.22, 0.104, 7.518], [1.42, 5.986, 11.681], [5.75, 8.758, 8.335], [9.016, 5.047, 7.556], [2.831, 7.26, 6.501], [2.11, 3.075, 11.367], [2.046, 10.099, 11.05], [1.318, 0.357, 6.437], [1.547, 7.996, 7.227], [1.552, 3.69, 9.916], [0.243, 5.454, 12.664], [1.265, 5.245, 10.23], [7.268, 7.373, 6.142], [4.265, 6.544, 6.824], [6.653, 2.181, 12.087], [5.257, 3.793, 6.836], [1.049, 0.831, 7.974], [8.193, 6.913, 13.725], [5.643, 7.14, 6.182], [7.098, 10.354, 5.906], [5.164, 0.02, 12.381], [4.376, 8.143, 10.595], [0.276, 7.023, 7.51], [9.404, 9.925, 10.821], [2.765, 5.402, 12.452], [0.262, 2.923, 9.4], [8.124, 0.929, 5.244], [8.013, 7.294, 10.649], [1.596, 8.035, 16.447], [0.397, 1.972, 23.325], [0.398, 7.226, 23.323], [5.65, 3.125, 23.746], [3.044, 0.22, 17.501], [6.599, 1.526, 16.562], [9.152, 8.376, 23.748], [9.149, 9.811, 22.219], [1.825, 9.242, 18.156], [1.903, 5.83, 15.202], [2.143, 8.374, 23.749], [7.397, 7.228, 23.328], [7.397, 0.722, 21.738], [3.897, 0.722, 21.736], [2.148, 4.56, 22.226], [5.648, 8.376, 23.755], [9.148, 5.934, 23.696], [5.639, 3.241, 17.555], [5.538, 8.354, 16.329], [0.718, 7.858, 19.126], [7.481, 5.853, 19.621], [2.966, 4.231, 14.771], [9.374, 8.857, 18.616], [0.089, 5.322, 17.7], [7.401, 3.448, 21.932], [3.898, 5.973, 21.741], [0.401, 5.965, 21.743], [7.504, 9.477, 18.231], [0.399, 3.439, 21.934], [3.897, 7.224, 23.327], [5.645, 0.684, 23.693], [2.147, 9.809, 22.218], [7.306, 3.186, 15.559], [0.398, 8.689, 21.925], [2.151, 5.932, 23.698], [5.649, 4.565, 22.222], [7.62, 0.2, 15.458], [5.611, 8.826, 18.223], [1.294, 3.293, 13.844], [5.647, 9.813, 22.224], [9.152, 4.563, 22.225], [7.308, 0.641, 19.572], [5.526, 0.494, 18.01], [8.062, 1.847, 18.04], [3.1, 1.014, 15.696], [5.936, 7.18, 19.38], [2.146, 3.121, 23.754], [5.568, 9.934, 20.131], [3.898, 3.447, 21.937], [9.951, 4.624, 15.22], [8.907, 7.166, 19.654], [3.966, 6.238, 19.386], [2.186, 5.359, 19.898], [9.147, 0.682, 23.692], [3.899, 8.696, 21.939], [0.397, 0.715, 21.74], [7.556, 8.373, 14.049], [3.614, 2.682, 19.184], [7.397, 5.974, 21.744], [9.025, 10.168, 20.12], [0.272, 5.966, 19.628], [9.148, 3.124, 23.751], [5.646, 5.934, 23.696], [5.891, 2.105, 20.002], [7.398, 1.978, 23.321], [3.959, 0.763, 19.578], [7.397, 8.696, 21.937], [2.146, 0.679, 23.69], [3.897, 1.974, 23.322], [0.202, 6.531, 16.045], [2.362, 10.108, 19.982], [9.166, 4.63, 20.036], [9.278, 9.352, 15.213], [7.401, 3.551, 13.448], [4.555, 5.405, 14.93], [3.618, 8.068, 18.483], [4.332, 5.684, 17.564], [9.275, 7.872, 16.772], [2.87, 2.866, 16.136], [1.887, 0.448, 14.219], [5.022, 0.944, 15.296], [5.486, 4.659, 19.901], [6.068, 5.001, 16.311], [4.002, 8.563, 14.14], [0.954, 1.32, 12.552], [3.604, 7.239, 15.852], [9.083, 3.736, 17.221], [9.399, 3.176, 13.034], [3.599, 9.114, 12.186], [5.868, 9.577, 14.475], [7.413, 5.621, 14.325], [0.092, 10.075, 17.547]]}, "structure_after_r2SCAN": {"cell_angstrom": [10.5, 10.5, 29.0], "elements": "O O O O O O Si O O O O Si O Si O O O O O O Si Si O O O Si O O Si Si O O Si O O O Si Si O O O Si O Si O Si O O O O O Si Si Si O O Si Si O Si O Si O Si O O O Si O O O Si O Hf Hf O O Hf O Hf Hf O O Hf O O Hf O O O O O Hf Hf Hf O O O O O O Hf O Hf O O O Hf O Hf O Hf Hf Hf O O Hf O O O O O O Hf O O O O O O O O Hf O O O Hf Hf O O Hf Hf O O Tb Tm O O O O O O O O Tm O Tb Tb Tb O Tm Tm O O", "tags": "01110010100100101010101110010100001011001011010001100111001001001101110112221122112222222111111122212222122211122111112121111222112112212122211111111111111111111111", "positions_angstrom": [[5.513, 0.102, 5.558], [9.525, 0.808, 9.908], [9.678, 7.444, 14.107], [6.555, 6.854, 9.974], [1.048, 9.253, 6.321], [4.401, 6.578, 8.446], [4.345, 3.291, 9.616], [0.268, 1.223, 5.516], [3.905, 3.315, 13.271], [9.171, 1.807, 7.503], [7.974, 6.078, 5.388], [5.076, 3.542, 18.852], [6.774, 4.021, 6.367], [9.333, 6.546, 8.13], [9.714, 10.378, 12.32], [2.059, 8.61, 8.635], [8.101, 6.598, 12.057], [5.366, 3.629, 8.448], [9.184, 6.601, 9.731], [2.837, 3.448, 9.008], [5.229, 7.607, 9.396], [8.251, 4.642, 6.167], [4.434, 4.405, 10.808], [8.072, 8.909, 10.736], [4.498, 1.922, 10.459], [6.03, 10.327, 8.572], [4.247, 4.987, 6.404], [6.458, 0.4, 10.013], [10.263, 1.562, 8.655], [1.459, 8.896, 10.126], [8.074, 7.434, 7.575], [4.642, 2.486, 6.149], [9.298, 1.867, 5.883], [9.106, 3.44, 5.445], [10.38, 8.976, 9.964], [2.879, 0.58, 6.057], [5.77, 1.229, 11.26], [10.412, 4.37, 13.621], [4.71, 0.629, 8.031], [7.489, 8.835, 5.462], [7.595, 5.56, 17.522], [4.408, 0.924, 6.441], [1.675, 7.654, 11.263], [3.383, 4.047, 11.979], [7.22, 0.104, 7.518], [1.402, 6.078, 11.578], [5.75, 8.758, 8.335], [9.016, 5.047, 7.556], [2.831, 7.26, 6.501], [2.06, 3.174, 11.338], [1.96, 10.208, 10.94], [1.318, 0.357, 6.437], [1.547, 7.996, 7.227], [1.538, 3.75, 9.866], [0.198, 5.587, 12.531], [1.271, 5.319, 10.126], [7.268, 7.373, 6.142], [4.265, 6.544, 6.824], [6.672, 2.339, 11.971], [5.257, 3.793, 6.836], [1.049, 0.831, 7.974], [8.137, 7.133, 13.613], [5.643, 7.14, 6.182], [7.098, 10.354, 5.906], [5.21, 0.125, 12.316], [4.386, 8.21, 10.594], [0.276, 7.023, 7.51], [9.354, 9.922, 10.803], [2.73, 5.502, 12.368], [0.258, 2.944, 9.372], [8.124, 0.929, 5.244], [7.972, 7.281, 10.597], [1.455, 8.328, 16.19], [0.301, 2.306, 23.086], [0.302, 7.56, 23.084], [5.554, 3.459, 23.507], [3.07, 0.382, 17.2], [6.558, 1.803, 16.324], [9.055, 8.71, 23.509], [9.052, 10.146, 21.98], [1.731, 9.547, 17.922], [1.803, 6.017, 15.104], [2.047, 8.708, 23.51], [7.301, 7.562, 23.089], [7.301, 1.056, 21.499], [3.801, 1.056, 21.497], [2.052, 4.895, 21.987], [5.552, 8.71, 23.516], [9.052, 6.268, 23.458], [5.63, 3.537, 17.329], [5.543, 8.466, 16.156], [0.628, 8.18, 18.899], [7.383, 6.21, 19.4], [2.901, 4.429, 14.745], [9.277, 9.181, 18.345], [0.017, 5.624, 17.51], [7.305, 3.782, 21.693], [3.802, 6.308, 21.502], [0.305, 6.299, 21.504], [7.382, 9.725, 18.052], [0.303, 3.773, 21.695], [3.801, 7.558, 23.088], [5.549, 1.018, 23.454], [2.051, 10.143, 21.979], [7.225, 3.465, 15.318], [0.302, 9.023, 21.686], [2.054, 6.266, 23.459], [5.553, 4.899, 21.983], [7.623, 0.429, 15.291], [5.487, 9.123, 17.999], [1.236, 3.478, 13.804], [5.551, 10.147, 21.985], [9.055, 4.897, 21.986], [7.216, 0.928, 19.346], [5.478, 0.797, 17.778], [7.992, 2.11, 17.831], [3.08, 1.18, 15.412], [5.806, 7.496, 19.166], [2.05, 3.455, 23.515], [5.453, 10.246, 19.899], [3.802, 3.781, 21.698], [9.82, 4.85, 15.055], [8.818, 7.504, 19.413], [3.862, 6.51, 19.16], [2.08, 5.664, 19.689], [9.051, 1.016, 23.453], [3.803, 9.03, 21.7], [0.301, 1.049, 21.501], [7.55, 8.626, 13.769], [3.545, 3.007, 18.913], [7.301, 6.309, 21.505], [8.949, 10.482, 19.87], [0.175, 6.304, 19.412], [9.052, 3.458, 23.512], [5.55, 6.268, 23.457], [5.798, 2.412, 19.768], [7.302, 2.312, 23.082], [3.885, 1.096, 19.345], [7.301, 9.03, 21.698], [2.05, 1.013, 23.451], [3.801, 2.308, 23.083], [0.104, 6.812, 15.866], [2.286, 10.43, 19.716], [9.059, 4.959, 19.794], [9.361, 9.668, 14.892], [7.374, 3.866, 13.236], [4.452, 5.653, 14.724], [3.491, 8.293, 18.177], [4.207, 5.876, 17.367], [9.185, 8.192, 16.511], [2.842, 2.978, 16.022], [1.687, 0.633, 14.052], [5.014, 1.171, 15.079], [5.41, 4.965, 19.672], [6.017, 5.324, 16.095], [3.874, 8.945, 14.115], [0.727, 1.548, 12.442], [3.485, 7.486, 15.729], [9.003, 4.023, 17.12], [9.39, 3.31, 12.905], [3.544, 9.313, 12.11], [5.877, 9.768, 14.379], [7.323, 5.929, 14.313], [0.027, 10.391, 17.283]]}, "notes_on_the_results": {"known_limit": "Where our DFT code holds a lanthanide's 4f shell in the core, it uses pslibrary's PAW files with an added f projector. That projector was set by agreement with VASP, so a repeat in VASP isn't wholly independent. "}, "run_times": ["melt and quench of 2 cells with the learned potential PET-MAD, 64 runs (164 atoms): 1,967 to 5,433 s each on 4 vCPUs (AMD EPYC, Intel Xeon).", "r²SCAN relaxation in our DFT code, 128 runs (164 atoms): 155 to 978 s each on 16 vCPUs (AMD EPYC, Intel Xeon).", "HSE06 single point in our DFT code, 4 runs (164 atoms): 608 to 1,750 s each on 16 vCPUs (AMD EPYC, Intel Xeon)."]}